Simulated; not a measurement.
{"formula": "InAl2Cl8", "space_group": "C2/m", "property": "electric field gradients and quadrupole couplings", "method": {"name": "r²SCAN+rVV10", "program": "dft", "known_error": "In our tests on 74 crystals, none a known magnet or with a U, 83 quadrupole couplings lay typically 10% from the measured ones, but small ones can be far off, and in four salts with nearly degenerate d orbitals Fe's Mössbauer splittings were mostly 1.6 to 3 times too large."}, "notes": ["The gradients are for atoms at rest. Vzz is the tensor's principal value of largest size. A coupling is the size of eQVzz/h, for the isotope's tabulated quadrupole moment Q (Stone, IAEA, INDC(NDS)-0833, 2021). A site's number counts its element's sites in the structure's order.", "Spin–orbit coupling is left out, which can move the gradients at and beside In. In our tests it moved some heavy elements' by next to nothing, and Bi's in Bi₂Se₃ by over half.", "The gradients are those of the magnetic state, whose order, uneven filling of the orbitals or slight distortion can give a site a gradient or an asymmetry that the structure's symmetry forbids. Where it makes a site's atoms differ, the largest is given. An NQR line leaves out the hyperfine field of that order, which would split it.", "The remaining notes are on the crystal's structure and ground state.", "r²SCAN+rVV10 can choose the wrong magnetic order, or give one to a crystal that really has none."], "caution": "Some of these results are doubtful; see the notes after them.", "structure": {"cell": {"a": 12.873, "b": 7.592, "c": 6.265, "beta": 98.2}, "sites": [["In", "2a", 0, 0, 0], ["Al", "4i", 0.1904, 0, 0.6452], ["Cl", "4i", 0.1803, 0, 0.2962], ["Cl", "4i", 0.3504, 0, 0.7723], ["Cl", "8j", 0.1034, 0.2227, 0.7467]], "relaxed_in": "r²SCAN+rVV10", "starting_structure": "a calculated one from the Alexandria database"}, "values": {"sites": {"In": {"Vzz_1e21_V_per_m2": -3.64, "asymmetry": 0.82, "isotope": "115In", "quadrupole_coupling_size_MHz": 68.0, "highest_NQR_line_MHz": 10.7}, "Al": {"Vzz_1e21_V_per_m2": -1.72, "asymmetry": 0.18, "isotope": "27Al", "quadrupole_coupling_size_MHz": 6.11, "highest_NQR_line_MHz": 1.82}, "Cl1": {"Vzz_1e21_V_per_m2": 12.7, "asymmetry": 0.48, "Vzz_axis": "at 16° to its shortest bond (to Al)", "isotope": "35Cl", "quadrupole_coupling_size_MHz": 25.0, "highest_NQR_line_MHz": 13.0}, "Cl2": {"Vzz_1e21_V_per_m2": 13.0, "asymmetry": 0.06, "Vzz_axis": "towards a neighbouring Al", "isotope": "35Cl", "quadrupole_coupling_size_MHz": 25.7, "highest_NQR_line_MHz": 12.9}, "Cl3": {"Vzz_1e21_V_per_m2": -10.3, "asymmetry": 0.81, "Vzz_axis": "at 89° to its shortest bond (to Al)", "isotope": "35Cl", "quadrupole_coupling_size_MHz": 20.3, "highest_NQR_line_MHz": 11.2}}}, "ground_state": {"method": "r²SCAN+rVV10", "program": "dft", "energy_above_hull_meV_per_atom": 102, "magnetic_order": "antiferromagnetic"}, "notes_on_the_results": {"notes": ["By Löwdin's projections, Cl1's p orbital along the axis of Vzz holds 1.65 electrons, and the two across it 1.88 each on average; Cl2's p orbital along the axis of Vzz holds 1.69 electrons, and the two across it 1.90 each on average; Cl3's p orbital along the axis of Vzz holds 1.91 electrons, and the two across it 1.74 each on average. These counts move charge from anions to cations, so they compare only between sites with like neighbours, and to about 0.03 electron. In our tests such counts followed large changes of a gradient, but not always those of about 10%.", "Where the asymmetry is near 1, Vzz's sign and axis say little.", "The remaining notes are on the crystal's structure and ground state.", "At its size, the gap in r²SCAN+rVV10 is typically 20 to 40% too narrow, by our tests, and can be under half the real one."]}, "run_times": {"this_property": ["r²SCAN+rVV10 single point with electric field gradients (22 atoms, 72 k-points, spin-polarised): 49 s on 16 vCPUs (Intel Xeon).", "r²SCAN+rVV10 single point (22 atoms, 72 k-points, spin-polarised): 83 s on 16 vCPUs (Intel Xeon).", "Together these used 35 vCPU-minutes."]}}